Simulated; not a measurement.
{"formula": "LuZrGe4", "space_group": "Amm2", "property": "orbital make-up of the electronic states", "method": {"name": "r²SCAN, with Löwdin's projections of the states", "program": "our DFT code", "known_error": "In our tests on 61 crystals, our DFT code and VASP agreed within 0.05 eV on a centre and 1 point on a share nine times in ten, but another choice of orbitals often changes a share by 10 to 60% of itself, and typically moves a centre by 0.1 eV, or by 0.3 for an early metal's d and 0.7 for a metal's p."}, "notes": ["Our DFT code projects the states on free atoms' orbitals, made orthogonal by Löwdin's method, and our own script averages over energy, so counts and shares are approximate.", "A shell's centre is the mean energy of the middle 80% of its filled states, over all its element's atoms, and its marks are the means around their 10% and 90% points. Its count includes its share of the bonds, so a formally empty shell has one too.", "Energies are from the Fermi level, and states are counted down to −12 eV, or −17 for Lu 5d, Zr 4d, Ge 4s and Ge 4p. A shell may have gaps between its marks, so its centre is a mean and needn't be a level. Weight in a distant band can pull a mark far out, and the centre too.", "Densities of states are of both spins, and are converged to about 5%, except beside narrow peaks and in dips. Those at the Fermi level are averaged over about 0.1 eV, so beside a steep edge they take in its tail.", "The rest of the states lies in shells that aren't named, such as most elements' outer s, or in no orbital, as between the atoms. Most metals' empty p shells aren't projected on, so their neighbours' counts and shares take in part of that weight.", "The d shell of Lu is wide enough to take in part of the neighbours' states, so its weight in the filled states and at the Fermi level can be too high.", "r²SCAN puts Lu's filled 4f levels too high, so their centre is too shallow.", "These states are calculated without spin–orbit coupling, which would split Lu 4f."], "structure": {"cell": {"a": 3.791, "b": 3.863, "c": 15.618}, "sites": [["Lu", "2a", 0, 0, 0], ["Zr", "2b", 0.5, 0, 0.2134], ["Ge", "2a", 0, 0, 0.3547], ["Ge", "2a", 0, 0, 0.665], ["Ge", "2b", 0.5, 0, 0.5574], ["Ge", "2b", 0.5, 0, 0.8523]], "relaxed_in": "r²SCAN", "starting_structure": "a calculated one from the Open Quantum Materials Database"}, "values": {"filled_shells": {"Lu 5d": {"electrons_per_atom": 2.4, "centre_eV": -2.98, "lower_mark_eV": -9.0, "upper_mark_eV": -0.6}, "Lu 4f": {"electrons_per_atom": 14.0, "centre_eV": -4.74, "lower_mark_eV": -4.8, "upper_mark_eV": -4.7}, "Zr 4d": {"electrons_per_atom": 3.2, "centre_eV": -2.44, "lower_mark_eV": -7.3, "upper_mark_eV": -0.6}, "Ge 4s": {"electrons_per_atom": 1.4, "centre_eV": -8.59, "lower_mark_eV": -11.4, "upper_mark_eV": -3.9}, "Ge 4p": {"electrons_per_atom": 2.7, "centre_eV": -3.2, "lower_mark_eV": -8.1, "upper_mark_eV": -1.0}}, "states_at_the_fermi_level_per_eV_per_atom": 0.27, "mean_states_per_eV_per_atom_in_ranges_from_the_fermi_level": {"−1.5 to 0 eV": 0.46, "−0.3 to 0 eV": 0.26, "0 to 0.3 eV": 0.25, "0 to 1.5 eV": 0.3}, "shares_at_the_fermi_level_percent": {"Ge 4p": 45, "Zr 4d": 25, "Lu 5d": 23, "Ge 4s": 4, "the rest": 3}, "states_at_the_fermi_level_per_eV_per_atom_of_its_element": {"Lu 5d": 0.37, "Lu 4f": 0.004, "Zr 4d": 0.41, "Ge 4s": 0.017, "Ge 4p": 0.18}}, "ground_state": {"method": "r²SCAN", "program": "our DFT code", "energy_above_hull_meV_per_atom": 0, "magnetic_order": "none"}, "notes_on_the_results": {"notes": ["Within 1.5 eV of the Fermi level the density of states, per eV and atom and averaged over about 0.1 eV, is highest (0.76) at the lower end of that range. Within 1.5 eV of the Fermi level it is lowest (0.19) at +0.40 eV."]}, "run_times": {"this_property": ["Our DFT code, r²SCAN single point with density of states (6 atoms, 900 k-points, 5,508-point k-mesh for the density of states): 29 s on 16 vCPUs (AMD EPYC)."]}}